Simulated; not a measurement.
{"formula": "FeAlO3", "space_group": "R-3", "property": "relaxed structure and formation energy", "method": {"name": "r²SCAN+U (U = 2.5 eV on Fe)", "program": "dft", "known_error": "On oxides and halides with a U in our tests, it missed measured formation enthalpies by 0.03 eV per atom and volumes by 1% on average. Its competing phases and elements may have used any of our builds. Put on one zero, their energies agreed within 0.13 meV per atom in nine of ten, but about one magnetic run in fifty ended in another state."}, "notes": ["A learned potential took the relaxation's first steps, and DFT finished it. No distortion of lower symmetry was looked for, except any that an order of spins or orbitals brings, so the crystal may be unstable against one.", "The hull is built from a list of measured and predicted phases of these elements, in the same method. Most of those were relaxed by a learned potential and then loosely by DFT, which in a few left the potential's cell as it was.", "The energies of the metals with a U, and of O₂, F₂ and Cl₂, each have a shift that is fitted to measured formation enthalpies.", "The formation energy is relative to Fe's fitted energy, fcc Al and O₂'s fitted energy.", "The relaxed crystal is itself among the listed phases, one from the Materials Project.", "Its gap is called direct or indirect in the zone of the magnetic cell, which is twice as large as the crystal's primitive cell and folds its bands.", "In our tests on oxides, the gap in r²SCAN with a U missed measured ones by 0.5 eV on average, and was about as often too wide as too narrow.", "r²SCAN+U can choose the wrong magnetic order, or give one to a crystal that really has none."], "values": {"formation_energy_eV_per_atom": -2.512, "energy_above_hull_meV_per_atom": 38, "band_gap_eV": 2.47, "gap_is_direct": false, "least_direct_gap_eV": 2.51, "density_g_per_cm3": 4.63, "volume_Å3_per_atom": 9.38, "magnetic_order": "antiferromagnetic", "kind_of_order_is_decided_in_this_method": true, "net_moment_μB_per_formula_unit": 0.0, "dimensions_of_bonding": 3, "is_polar": false, "nearest_neighbours_Å": {"Al–O": 1.87, "Fe–O": 1.95}, "neighbours": {"Fe": "6 O (3 at 1.95 and 3 at 2.15 Å) [FeO₆ octahedron, uneven bonds, angles 75 to 103°]", "Al": "6 O (3 at 1.87 and 3 at 1.96 Å) [AlO₆ octahedron, angles 83 to 100°]", "O": "2 Al at 1.87 and 1.96 Å and 2 Fe at 1.95 and 2.15 Å"}, "shortest_distances_of_other_pairs_Å": {"Fe–Al": 2.79, "Al–Al": 2.86, "Fe–Fe": 2.92}, "lowest_mixture_of_other_formulas": [{"formula": "Al2O3", "space_group": "R-3c", "share_of_atoms": 0.5, "formation_energy_eV_per_atom": -3.397, "structure_is_from": "the Materials Project"}, {"formula": "Fe2O3", "space_group": "R-3c", "share_of_atoms": 0.5, "formation_energy_eV_per_atom": -1.703, "structure_is_from": "the Materials Project"}], "energy_above_that_mixture_meV_per_atom": 38}, "measured": ["Measured on FeAlO3 (orthorhombic, Pna21): saturation moment per atom 0.08 μB (powder, approximate, spontaneous magnetization per Fe).", "Measured on AlFeO3 (Pna21): volume 9.85 Å³/atom (298 K, diffraction).", "Measured on AlFeO3 (Pna21): volume 9.82 Å³/atom (30 K, diffraction)."], "structure": {"cell": {"a": 4.913, "c": 13.465}, "sites": [["Fe", "6c", 0, 0, 0.1404], ["Al", "6c", 0, 0, 0.3476], ["O", "18f", 0.0149, 0.3127, 0.2543]], "relaxed_in": "r²SCAN+U (U = 2.5 eV on Fe)", "before_relaxation": {"source": "a calculated one from the Materials Project", "space_group": "R-3", "cell": {"a": 4.964, "c": 13.578}, "sites": [["Fe", "6c", 0, 0, 0.1423], ["Al", "6c", 0, 0, 0.3485], ["O", "18f", 0.0145, 0.3122, 0.2541]]}}, "notes_on_the_results": {"notes": ["Through its 6 O, Fe shares a face with 1 Al, edges with 3 Fe, and corners with 9 Al. Through its 6 O, Al shares a face with 1 Fe, edges with 3 Al, and corners with 9 Fe.", "Another structure of this formula, one from the Materials Project in space group Pna2_1, lies 17 meV per atom below the crystal. That structure has a formation energy of −2.529 eV per atom and 9.9 Å³ per atom, and is listed with 40 atoms in its primitive cell. On its own mesh of k-points, that structure's gap is 2.6 eV in r²SCAN+U (a full calculation may find another magnetic order, and a gap that differs by about 1 eV). The Materials Project or the COD lists a sample in that space group.", "Occupations of the d shells' natural orbitals, out of 1 for each spin, with U = 2.5 eV on Fe: Fe, majority 1.00 × 3, 0.99 × 2 and minority 0.26 × 2, 0.10, 0.08 × 2."]}, "run_times": {"relaxation_and_ground_state": ["r²SCAN+U single point, 14 runs: from 3 s (10 atoms, 4×4×4 k-mesh, spin-polarised, light settings) to 39 s (20 atoms, 32 k-points, spin-polarised, light settings) on 4 vCPUs, summing to 2.8 min.", "r²SCAN+U relaxation (10 atoms, 100 k-points, spin-polarised, 5 steps): 19 s on 4 vCPUs (Intel Xeon Platinum 8259CL).", "r²SCAN+U single point with band energies, 2 runs (20 atoms, 256 k-points, spin-polarised): 30 s (bands at 95 k-points) and 40 s (bands at 79 k-points) on 4 vCPUs.", "Together these used 17 vCPU-minutes."]}}